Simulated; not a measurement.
{"property": "XPS core-level shifts at a defect", "host": "β-Si₃N₄", "formula": "Si3N4", "space_group": "P6_3/m", "defect": "Hf on a site of Si next to O on a site of N", "symbol": "Hf_Si–O_N(+1)", "charge": 1, "series": ["Core-level shifts of Hf in β-Si₃N₄", "Core-level shifts of O in β-Si₃N₄", "Core-level shifts of the host's atoms around a guest on a site of Si next to O on a site of N in β-Si₃N₄"], "method": "Every value is calculated by DFT, and not measured, in the plane-wave PAW program VASP 6.6.1. The cell has 168 sites, on a lattice from r²SCAN in our DFT code, with one mean-value k-point, a cutoff of 410 eV and the PAW files Hf_sv_GW, N, O and Si_GW. The start is the lowest state of this charge in an earlier search of many sites, shapes and spins, in r²SCAN and HSE06. Its relaxation is in the meta-GGA r²SCAN, as a closed shell. That state's bonds, charges and core levels are used to choose at most three atoms, within 5.5 Å of the defect. On that structure, r²SCAN, the screened hybrid HSE06 and the GGA PBEsol give each one's binding energy as the difference of two total energies (ΔSCF), without and with a whole core hole. Its electron leaves the cell, the valence electrons relax, and the atoms and the other core electrons are held. The hole has no spin, and there is no spin–orbit coupling. Such an energy holds a constant of the PAW file, so only its shift is given, from a reference in the same supercell. Our own code aligns each cell with the perfect one by its far atoms' core levels, and takes out the potential of a charged defect's images, as Kumagai and Oba's point charges (Phys. Rev. B 89, 195205) in the crystal's calculated static permittivity. Bader charges are from critic2, with the smooth valence density summed in the whole density's basins, so they can differ from all-electron ones. The warm-ups start from neutral atoms' density, which in a charged cell draws a harmless warning from VASP's mixer (BRMIX).", "definitions": "A positive shift is to a higher binding energy. It's that between two peaks of one sample, with one Fermi level, in the limit of few defects. A defect that moves the Fermi level also moves all the peaks together, which isn't counted. A charged defect's own potential is counted, with no screening by free carriers or by a nearby defect of the other sign. The initial-state part is from the Kohn–Sham core level in the ground state, and the screening part is the rest, which is negative where the electrons screen the hole better than at the reference. The final state is the one that an SCF with a closed shell reached, and there are no satellites, widths or intensities. Few atoms lie beside a dilute defect, so a shift doesn't show that its peak could be seen. A small v is a vacancy.", "lab_check": "This method missed its lab check, whose mark was a mean miss of 25%. On 36 shifts of a host's atom with one or two known bonds changed, r²SCAN's mean miss was 0.63 eV, or 56% of the measured shifts' mean size (59% in HSE06 and 52% in PBEsol). Of the 34 that were measured at 0.3 eV or more, it gave 33 the right sign and 1 almost no shift, but it gave the smaller shift of Si–H in silicon the wrong sign. All are lines of O, C, Si, Ge or As, so no metal's line was checked, and none was measured at a lone defect in a bulk crystal. They are of the same bond at a surface, at an interface or in a film, where its strain, screening and charge differ. Our shift was too large in 13 of the 14 where our defect was charged (mostly O–H), and too small in 15 of the 22 where it was neutral. On 6 shifts between two forms of a guest, mostly in heavily doped or implanted samples, r²SCAN's mean miss was 2.55 eV (89%), with every sign right. Most of that miss is from two shifts in SiO₂ between forms of opposite charge, which it made about 2.5 times too large.", "known_error": "In our tests in r²SCAN, a cell about twice as large moved 35 shifts at 16 charged defects by a mean 0.02 eV (1.5% of their mean size) and at most 0.08, and 12 shifts at 6 neutral ones by a mean 0.04 eV (6%) and at most 0.15, at a deep defect in silicon. A cutoff of 600 eV with harder PAW files for the light elements moved 20 shifts by a mean 0.01 eV (0.7%). Like atoms' core levels in the perfect cells differ by up to 0.04 eV, and mostly by under 0.01, so a shift of under 0.1 eV means little. Searching 61 defects again, with three times the random moves, found a lower state at 7 of their 183 stable charges (4%).", "notes": ["In our tests on a few gas molecules, this PAW file for Hf, with its frozen core, made Hf 4f shifts from the HfO₂ molecule's line about 0.3 eV (19%) larger than all-electron ΔSCF's in PySCF."], "lines": [{"line": "Hf 4f", "atom": "Hf1", "which": "the defect's own Hf", "neighbours_in_r²SCAN": "4 N at 1.97 to 2.76 Å and 1 O at 2.04 Å", "Bader_charge_in_r²SCAN_e": 2.34, "against": "the line of Hf_Si(0) in the same crystal", "shift_eV": {"r²SCAN": 1.17, "HSE06": 1.2, "PBEsol": 1.12}, "agreement_between_methods": "The three methods agree on the sign. They span 0.08 eV, or 7% of their mean size.", "parts_in_r²SCAN_eV": {"initial_state": 1.17, "screening": 0.0}, "alignment_and_images_included_in_r²SCAN_eV": 0.42, "reference_sites_in_r²SCAN": [{"neighbours": "5 N at 1.98 to 2.85 Å", "Bader_charge_e": 2.3}]}, {"line": "O 1s", "atom": "O2", "which": "the defect's own O", "neighbours_in_r²SCAN": "2 Si at 1.72 to 1.73 Å and 1 Hf at 2.04 Å", "Bader_charge_in_r²SCAN_e": -1.59, "against": "the line of O_N(+1) in the same crystal", "shift_eV": {"r²SCAN": -0.54, "HSE06": -0.51, "PBEsol": -0.5}, "agreement_between_methods": "The three methods agree on the sign. They span 0.04 eV, or 8% of their mean size.", "parts_in_r²SCAN_eV": {"initial_state": -0.63, "screening": 0.09}, "alignment_and_images_included_in_r²SCAN_eV": 0.07, "reference_sites_in_r²SCAN": [{"neighbours": "3 Si at 1.80 Å", "Bader_charge_e": -1.69}]}, {"line": "N 1s", "atom": "N5", "which": "the N whose bonds the defect changes most, or one of several such, which is on or near a site of its own, 2.0 Å from the nearest part of the defect", "neighbours_in_r²SCAN": "2 Si at 1.70 to 1.71 Å and 1 Hf at 1.97 Å", "Bader_charge_in_r²SCAN_e": -2.09, "against": "the line of N on the same kind of site in the perfect crystal", "shift_eV": {"r²SCAN": -0.22, "HSE06": -0.21, "PBEsol": -0.19}, "shift_from_the_mean_line_of_all_its_sites_eV": {"r²SCAN": -0.12, "HSE06": -0.11, "PBEsol": -0.09}, "agreement_between_methods": "The three methods agree on the sign. They span 0.03 eV, or 15% of their mean size.", "parts_in_r²SCAN_eV": {"initial_state": -0.01, "screening": -0.21}, "alignment_and_images_included_in_r²SCAN_eV": 0.48, "reference_sites_in_r²SCAN": [{"is_this_atom's": true, "share": 0.75, "neighbours": "3 Si at 1.73 to 1.74 Å", "Bader_charge_e": -2.31, "shift_from_the_mean_eV": 0.1}, {"share": 0.25, "neighbours": "3 Si at 1.73 Å", "Bader_charge_e": -2.31, "shift_from_the_mean_eV": -0.3}]}], "structure_in_r²SCAN": {"shape": "One Hf lies on a 4-fold site of Si, with 4 N at 1.97 to 2.76 Å and 1 O at 2.04 Å. One O lies 0.36 Å from a 3-fold site of N, with 2 Si at 1.72 to 1.73 Å and 1 Hf at 2.04 Å. Those two atoms are 2.04 Å apart. The site of N that holds O is of kind 2 of 2, which has 3 Si at 1.73 Å in the perfect crystal.", "largest_force_eV_per_Å": 0.02, "triplet_above_the_closed_shell_at_this_structure_and_k_point_eV": 4.26, "nearest_and_most_shifted_atoms": {"columns": "atom, x, y and z (Å from the defect's middle), Bader charge (e), and initial-state shift (eV; Hf 4f, N 1s, O 1s and Si 2p) from its own site in the perfect crystal, or for one of the defect's own atoms from its reference", "rows": ["Hf1 -0.757 0.680 0.001 +2.34 +1.17", "O2 0.757 -0.680 0.000 -1.59 -0.63", "Si3 0.344 -2.353 0.005 +3.11 +1.08", "Si4 2.241 0.202 -0.003 +3.10 +1.30", "N5 -0.934 1.691 -1.677 -2.09 -0.01", "N6 -0.934 1.691 1.679 -2.09 -0.01", "N7 -2.372 -0.485 0.001 -2.10 +0.26", "N8 1.913 -2.976 0.008 -2.32 +0.50", "N9 2.967 -0.213 1.471 -2.31 +0.75", "N10 2.967 -0.212 -1.476 -2.31 +0.75", "N11 1.730 1.871 -0.001 -2.30 +1.44", "N12 -0.518 -2.666 -1.436 -2.31 +0.73", "N13 -0.517 -2.667 1.445 -2.31 +0.73", "N14 0.471 -0.421 -2.839 -2.31 +0.80", "N15 0.471 -0.423 2.840 -2.31 +0.80", "Si16 -0.923 0.625 3.000 +3.09 +0.32"]}, "references": {"Hf_Si(0)": "One Hf lies on a 4-fold site of Si, with 5 N at 1.98 to 2.85 Å.", "O_N(+1)": "One O lies on a 3-fold site of N, with 3 Si at 1.80 Å. The site of N that holds O is of kind 2 of 2, which has 3 Si at 1.73 Å in the perfect crystal."}, "primitive_cell_Å": ["0.0000 0.0000 -2.9061", "3.8027 -6.5865 0.0000", "-7.6055 0.0000 0.0000"], "supercell_matrix": [[0, 2, 1], [0, 1, -1], [-4, -1, 0]], "nearest_image_Å": 13.2}, "run_times": ["r²SCAN relaxation in VASP, with core levels and a triplet's single point, 3 runs (168 atoms): 580 to 664 s each on 16 vCPUs (AMD EPYC).", "r²SCAN relaxation of the perfect cell in VASP, with core levels and Bader charges (168 atoms): 447 s on 16 vCPUs (AMD EPYC).", "r²SCAN single point in VASP, and its Bader charges in critic2, 4 runs (168 atoms): 260 to 377 s each on 16 vCPUs (AMD EPYC).", "r²SCAN single points without a core hole and with each, in VASP, from a semilocal warm-up, 4 runs (168 atoms): 317 to 740 s each on 16 vCPUs (AMD EPYC).", "HSE06 single point without a core hole, in VASP, from a semilocal warm-up, 4 runs (168 atoms): 684 to 1,294 s each on 16 vCPUs (AMD EPYC, Intel Xeon).", "HSE06 single point with a core hole, in VASP, from a semilocal warm-up, 7 runs (168 atoms): 758 to 5,498 s each on 16 vCPUs (AMD EPYC, Intel Xeon).", "PBEsol single points without a core hole and with each, in VASP, from a semilocal warm-up, 4 runs (168 atoms): 159 to 548 s each on 16 vCPUs (AMD EPYC, Intel Xeon).", "PBEsol single point without a core hole, in VASP, from a semilocal warm-up (168 atoms): 168 s on 16 vCPUs (AMD EPYC)."]}